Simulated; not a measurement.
{"formula": "K2CdO2", "space_group": "Pbcn", "property": "point defect", "of": {"defect": "O vacancy"}, "method": {"name": "HSE06 supercell at one k-point, with the atoms held where r²SCAN left them after a search in PBEsol, and corrected for its size", "program": "VASP 6.6.1, with our DFT code for the band gap and the permittivities, and pydefect 0.10.1 for the correction", "known_error": "Seven anion vacancies' levels were 0.5 eV from measured ones on average."}, "notes": ["Charges from +2 to 0 were calculated, in a supercell of 80 atoms whose images lie 12.3 Å apart. There, at one mean-value k-point, away from Γ, VASP relaxed six defect structures with PBEsol, and then, with r²SCAN, the best at each charge that the defect held. A relaxation stops, often at its first step in the second functional, once it is predicted to gain under 4 meV more in the first or 8 meV in the second, and that gain is counted. One that runs out of steps may have up to 50 meV left. The size correction (after Kumagai and Oba) uses a static permittivity of 8.4 to 11.5 by axis.", "The remaining notes are on the crystal's structure and ground state.", "The gap of an oxide of Zn, Cd, In or tetravalent Sn in r²SCAN is often half the real one."], "caution": "Some of these results are doubtful; see the notes after them.", "values": {"host_band_gap_eV": 2.73, "stable_charges": [2, 1, 0], "further_charges_may_be_stable": true, "transition_levels": [{"charges": "+2/+1", "above_valence_band_eV": 1.05, "below_conduction_band_eV": 1.68}, {"charges": "+1/0", "above_valence_band_eV": 1.71, "below_conduction_band_eV": 1.02}]}, "structure": {"cell": {"a": 9.974, "b": 6.173, "c": 6.196}, "sites": [["K", "8d", 0.1554, 0.102, 0.1087], ["Cd", "4c", 0, 0.5388, 0.25], ["O", "8d", 0.0992, 0.3003, 0.4794]], "relaxed_in": "r²SCAN", "starting_structure": "a measured one from the Crystallography Open Database"}, "ground_state": {"method": "r²SCAN", "program": "our DFT code", "energy_above_hull_meV_per_atom": 0, "magnetic_order": "none"}, "notes_on_the_results": {"notes": ["VASP then ran HSE06 on three of the defect's structures and on the perfect cell, with the atoms held. Those are the states that were stable in r²SCAN or might become so, and the hybrid hasn't tested any other charge. The valence-band top is the perfect cell's highest level, moved by r²SCAN's step from its k-point to the true top, and the gap of 2.7 eV is HSE06's by our DFT code.", "As the Fermi level rises through the gap, the defect's charge goes from +2 to +1, then 0. (+2/+1) lies 1.05 eV above the valence-band top and 1.68 eV below the conduction-band bottom. (+1/0) lies 1.71 eV above the valence-band top and 1.02 eV below the conduction-band bottom. No negative state was found to be stable in the gap.", "Counting from the valence-band top, the study from r²SCAN's energies, in the same gap, has (+2/+1) at 1.04 eV; (+1/0) at 1.68 eV.", "At a charge of +2, its 2 nearest Cd (at first 2.19 to 2.27 Å away) move about 0.3 Å outwards, and its 2 nearest K (at first 2.65 Å away) move about 0.15 Å outwards. At a charge of +1, with one unpaired electron and 47% of the atoms' spin on one O and one Cd, its 2 nearest Cd (at first 2.19 to 2.27 Å away) move by under 0.05 Å on average, and its 2 nearest K (at first 2.65 Å away) move about 0.1 Å outwards. At a charge of 0, its 2 nearest Cd (at first 2.19 to 2.27 Å away) move about 0.2 Å inwards, and its 2 nearest K (at first 2.65 Å away) move about 0.1 Å outwards.", "No run was made at a negative charge, since the search stops where PBEsol shows no level of the defect's own for more electrons, so such a state isn't ruled out.", "HSE06 often makes so wide a gap too narrow, by a few tenths of an eV or, in the widest, by over 2 eV, so levels may lie further from one edge or both than is given, and one just inside the true gap may be missed.", "The remaining notes are on the crystal's structure and ground state.", "Learned potentials relaxed some other structures of this formula and put them higher, and DFT didn't calculate them, so one may still be lower."]}, "run_times": {"this_property": ["Our DFT code, r²SCAN single point (20 atoms, 24 k-points): 21 s on 4 vCPUs (Intel Xeon).", "Our DFT code, HSE06 single point (20 atoms, 24 k-points): 69 s on 16 vCPUs (AMD EPYC).", "Our DFT code, r²SCAN single point with band energies (20 atoms, 75 k-points, bands at 4 k-points): 37 s on 4 vCPUs (Intel Xeon).", "Our DFT code, r²SCAN DFPT Γ-point phonons, permittivity and Born charges with their ground state (20 atoms, 36 k-points, further k-points of its own for the field's response): 97 s on 16 vCPUs (AMD EPYC).", "pydefect, finite-size charge corrections, 8 runs: 2 s each on 4 vCPUs, summing to 16 s.", "Its runs, timed or not, include those on the perfect crystal, and the semilocal search for the defect's structures."]}}